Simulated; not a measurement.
{"formula": "Ca2Pd3AuIn2", "space_group": "P3m1", "property": "core-level shift in X-ray photoemission", "of": {"line": "Pd 3d", "reference": "palladium, in space group 225"}, "method": {"name": "r²SCAN without spin–orbit coupling, with a core electron lifted to the Fermi level on one atom in a supercell of 32 atoms, and the valence electrons relaxed (ΔSCF). Our own script subtracts the reference crystal's result", "program": "VASP 6.6.1", "known_error": "In our tests on 43 lines of metals it missed the measured shifts by 0.3 eV on average, and Pd's and Pt's in intermetallics were about 0.6 too high."}, "notes": ["The sites of Pd are numbered as the structure lists them, and a value without a site is the mean over its atoms.", "A positive shift is a higher binding energy than the reference's. The initial-state part is from the level's depth in the ground state, and the screening part is positive where the hole is screened less well than in the reference. Satellites, vibrations and surfaces are left out.", "The level's depth is from the crystal's own cell, and the screening part from two runs of the supercell with the same settings, with the hole and without. There the hole's atom is a species of its own, and the others may have softer PAW files.", "The reference was calculated at its measured structure."], "structure": {"cell": {"a": 4.62, "c": 9.059}, "sites": [["Ca", "1a", 0, 0, 0], ["Ca", "1b", "1/3", "2/3", 0.4947], ["Pd", "1a", 0, 0, 0.3274], ["Pd", "1a", 0, 0, 0.6617], ["Pd", "1b", "1/3", "2/3", 0.1679], ["Au", "1b", "1/3", "2/3", 0.8384], ["In", "1c", "2/3", "1/3", 0.2492], ["In", "1c", "2/3", "1/3", 0.7321]], "relaxed_in": "r²SCAN", "starting_structure": "a calculated one from the Open Quantum Materials Database"}, "values": {"binding_energy_from_the_fermi_level_eV": 336.11, "binding_energy_shift_eV": 1.03, "initial_state_part_eV": 0.25, "screening_part_eV": 0.78, "binding_energy_from_the_fermi_level_by_site_eV": {"Pd1": 336.11, "Pd2": 336.12, "Pd3": 336.1}, "binding_energy_shift_by_site_eV": {"Pd1": 1.03, "Pd2": 1.04, "Pd3": 1.02}, "initial_state_part_by_site_eV": {"Pd1": 0.24, "Pd2": 0.27, "Pd3": 0.23}, "screening_part_by_site_eV": {"Pd1": 0.78, "Pd2": 0.77, "Pd3": 0.79}, "counted_from": "the Fermi level", "reference_counted_from": "the Fermi level"}, "ground_state": {"method": "r²SCAN", "program": "our DFT code", "energy_above_hull_meV_per_atom": 35, "magnetic_order": "none"}, "run_times": {"this_property": ["VASP, r²SCAN ground state with its core levels, 2 runs: 15 s (1 atom, 24×24×24 k-mesh) and 2.9 min (8 atoms, 576 k-points) on 16 vCPUs (AMD EPYC).", "VASP, r²SCAN ΔSCF core-level binding energy from a ground state and a core-hole run, 4 runs: from 4.9 min (27 atoms, 4×4×4 k-mesh) to 7.8 min (32 atoms, 48 k-points) on 16 vCPUs, summing to 27 min.", "Together these used 8.1 vCPU-hours.", "Its runs, timed or not, include those on its reference."]}}